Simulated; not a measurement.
{"formula": "InP", "space_group": "Fm-3m", "property": "Bader charges", "method": {"name": "r²SCAN, with Bader's analysis of the density", "program": "our DFT code", "known_error": "In our tests on over 100 crystals, our DFT code's and VASP's mean charges of an element differed by 0.01 e in the median, and by about 0.3 e at most, in perchlorates, where our DFT code's match a calculation with all the electrons."}, "notes": ["A Bader charge is not an oxidation state: in a salt it's usually smaller, and in an alloy it also counts how the atoms share the space.", "Our own script averages the atoms' charges, and gives any maximum of the density on a bond between two like atoms of a non-metal or metalloid to those atoms.", "Electrons between the atoms, as in an electride, count as an atom's unless the density has a maximum there.", "The remaining notes are on the crystal's structure and ground state.", "A real form can lie above another if it is made at high pressure or temperature. DFT can also misrank two forms, as r²SCAN puts rutile above anatase, and hcp Co above bcc."], "structure": {"cell": {"a": 5.495}, "sites": [["In", "4a", 0, 0, 0], ["P", "4b", 0.5, 0.5, 0.5]], "relaxed_in": "r²SCAN", "starting_structure": "a calculated one from the Materials Project"}, "values": {"mean_charges_e": {"In": 1.0, "P": -1.0}, "mean_basin_volumes_Å3": {"In": 17.5, "P": 24.0}}, "ground_state": {"method": "r²SCAN", "program": "our DFT code", "energy_above_hull_meV_per_atom": 277, "magnetic_order": "none"}, "notes_on_the_results": {"notes": ["The remaining notes are on the crystal's structure and ground state.", "The crystal lies 277 meV per atom above another structure of this formula, a measured one (COD 9008852) in space group F-43m."]}, "run_times": {"this_property": ["Our DFT code, r²SCAN single point with Bader charges (2 atoms, 17×17×17 k-mesh): 4 s on 4 vCPUs (AMD EPYC)."]}}